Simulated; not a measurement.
{"material": "amorphous SiO₂/largely crystalline HfO₂ with an oxide layer of 75% Ba and 25% Tb", "family": "dipole layers between amorphous silica and largely crystalline hafnia", "design": {"dopant": "Tb", "codopant": "Ba", "share": 75}, "added_cations_1e14_per_cm2": {"Ba": 5.44, "Tb": 1.81}, "method": "Learned potentials made this structure. NEP89 quenched the two films, and PET-MAD relaxed them, and then, with every mass set to 25 u, melted the middle of the stack at 5000 K, held it at 3200 K for 4.5 ps, cooled it to 1400 K in 9 ps and then to 100 K, and relaxed it. r²SCAN in our DFT code at 500 eV (PAW, Γ point, dipole correction) then relaxed it for up to 12 steps, towards 0.12 eV/Å. Atoms tagged 0 stayed where the potentials put them, and those tagged 2 moved as one body. The undoped stacks' and crystalline oxides' values were calculated beforehand in our DFT code, with the same PAW files. A threshold shift is the vacuum step of a blank, which is the same stack with a layer of HfO₂, less this stack's. The learned potential is poor for open 4f shells, so it melted Y in place of Tb, and only the DFT relaxation tells the two apart. There Tb is trivalent, with its 4f electrons held in the core, so their levels are left out of the gap.", "check_against_measurements": "This method missed its check: for six elements, differences between mean shifts were 0.32 V off, where 0.25 was allowed and predicting no change gives 0.44. That supports a large change's direction, and not its size. The other quantities are unchecked. No measured shift was compared for Ba. No measured shift was compared for Tb.", "limits": "There is no silicon channel, gate metal or fixed charge, and the layer was put at the interface by hand. The potentials have no explicit long-range electrostatics. PET-MAD's energies favour large dipoles more than r²SCAN's do, so it probably exaggerates differences between layers. The slab's free faces can set its gap. The melt's height is fixed by an assumed volume for each oxide, which the added thickness mostly repeats.", "note": "This is one small glass. Its step scatters from glass to glass by 0.6 to 1.2 V, depending on the layer, so only the mean of many is a prediction. A state's shares are as our DFT code divides it among the atoms, and another division would give other shares.", "caution": "Some of these results are doubtful; see the notes after them.", "zero_of_the_shifts": "The blank only adds HfO₂ to HfO₂, which should shift nothing, yet its vacuum step lies 0.26 ± 0.05 V from that of the stack with no layer, for an unknown cause. So the zero of these shifts is unsure by about that much, and those from the blank were mostly more negative than the measured ones.", "threshold_shift_of_all_cells_V": {"mean": -1.059, "standard_error": 0.084, "cells": 127, "mean_from_the_stack_with_no_layer": -0.798}, "r2SCAN": {"vacuum_step_hafnia_less_silica_eV": -1.13, "slab_gap_eV": 4.434, "highest_filled_state_shares": {"O": 0.94, "Si": 0.0, "Hf": 0.04, "Ba": 0.02, "Tb": 0.0}, "lowest_empty_state_shares": {"O": 0.51, "Si": 0.02, "Hf": 0.24, "Ba": 0.18, "Tb": 0.05}, "threshold_shift_V": -0.298, "largest_force_left_eV_per_angstrom": 0.097, "dopants": {"Ba": {"effective_coordination_number": 6.36, "oxygen_bond_angstrom": 2.745, "share_of_its_oxygens_on_Si": 0.61, "share_of_its_oxygens_on_Hf": 0.52}, "Tb": {"effective_coordination_number": 5.32, "oxygen_bond_angstrom": 2.258, "share_of_its_oxygens_on_Si": 0.27, "share_of_its_oxygens_on_Hf": 0.73}}, "Si_O_Si_bridges": 43, "oxygens_on_one_Si": 11, "O_O_bonds": 0}, "structure_from_the_learned_potentials": {"cell_angstrom": [10.5, 10.5, 30.0], "elements": "O Si Si Si O O O Si O O O Si Si O Si O Si Si Si O Si O O Si O O O Si Si O O O O O Si O O Si O O Si O O O O Si O O Si O O O O Si O Si O O O Si Si O O Si O O O O O O O O O O O O O O O Hf O O O Hf O O O Hf O O Hf O Hf O O O O Hf O O O Hf O O Hf O O Hf Hf Hf O O O Hf O Hf O O O O O Hf Hf Hf Hf O O O Hf Hf O O Hf O O O Hf Hf Hf O Hf O O O O Ba O O Ba O Ba Ba O O Ba Tb O O Tb O Ba", "tags": "00111100000110111001000110100110001110100111110011010100111110001101111012212111111212121221211121122221122121122121221212122111122212221121222111111111111111111", "positions_angstrom": [[3.377, 3.662, 6.143], [4.443, 4.417, 7.127], [7.078, 6.473, 9.356], [3.514, 9.496, 12.077], [7.64, 7.07, 12.852], [3.051, 7.049, 18.652], [4.053, 10.207, 8.591], [3.452, 9.07, 7.588], [10.32, 10.194, 5.956], [0.429, 7.787, 7.24], [9.6, 4.135, 7.454], [2.451, 5.164, 12.391], [4.778, 10.055, 10.065], [0.727, 4.237, 5.499], [3.776, 2.058, 16.754], [3.95, 0.401, 11.245], [0.891, 7.745, 11.537], [1.226, 7.245, 8.588], [0.24, 4.218, 8.573], [1.136, 7.132, 14.828], [5.361, 7.169, 7.071], [0.87, 9.965, 8.411], [9.397, 2.346, 5.466], [8.325, 7.996, 11.754], [0.56, 1.289, 10.358], [4.699, 8.564, 6.684], [8.145, 1.678, 10.738], [9.644, 3.925, 5.867], [10.428, 0.563, 9.086], [9.941, 8.04, 12.214], [9.05, 10.217, 9.445], [4.219, 6.012, 7.004], [7.773, 5.666, 8.098], [6.551, 6.678, 6.079], [1.303, 2.24, 11.653], [3.82, 9.634, 13.641], [9.93, 3.775, 9.895], [0.819, 9.331, 6.911], [2.628, 4.12, 19.079], [2.749, 7.837, 8.426], [1.814, 3.294, 6.346], [8.114, 7.381, 10.23], [2.582, 2.733, 10.564], [1.812, 1.161, 12.738], [5.854, 4.557, 13.026], [6.342, 4.326, 11.524], [6.019, 4.172, 6.734], [0.948, 5.666, 8.684], [7.848, 0.105, 10.444], [6.325, 10.478, 9.872], [9.992, 1.498, 7.833], [2.001, 8.834, 11.998], [1.41, 1.772, 5.935], [3.811, 3.73, 10.231], [2.364, 9.515, 6.46], [7.235, 5.285, 6.589], [1.266, 6.232, 12.009], [3.468, 5.104, 11.113], [0.652, 7.819, 9.971], [9.083, 2.966, 11.049], [2.461, 6.343, 15.272], [4.112, 3.984, 8.651], [5.928, 7.349, 8.599], [10.37, 1.303, 6.251], [6.319, 5.506, 10.408], [10.212, 2.734, 12.164], [1.483, 3.366, 7.943], [7.914, 9.586, 11.72], [4.49, 8.668, 10.979], [7.955, 3.976, 11.656], [5.251, 3.214, 10.91], [8.346, 4.826, 5.472], [8.494, 3.906, 20.682], [3.424, 5.376, 22.717], [10.422, 0.125, 22.714], [0.215, 4.825, 20.021], [6.922, 7.904, 22.527], [1.681, 1.926, 20.842], [3.915, 1.701, 18.392], [3.555, 7.955, 20.377], [7.156, 5.737, 15.605], [10.288, 2.332, 18.473], [7.254, 6.605, 18.752], [10.423, 3.902, 24.103], [3.117, 9.644, 19.311], [8.671, 2.609, 24.474], [2.026, 5.27, 16.509], [1.673, 1.239, 22.997], [6.901, 1.091, 18.807], [5.172, 7.861, 24.482], [3.424, 3.901, 24.099], [0.438, 9.838, 19.828], [5.174, 1.238, 22.997], [5.434, 9.098, 20.34], [1.648, 7.054, 20.834], [6.136, 8.519, 14.953], [3.421, 2.65, 22.513], [4.46, 9.233, 15.729], [5.219, 3.815, 20.186], [1.677, 5.049, 24.534], [3.423, 0.123, 22.711], [8.673, 6.494, 23.014], [1.672, 2.608, 24.467], [8.73, 6.652, 20.876], [1.481, 5.739, 18.684], [8.673, 10.305, 24.531], [10.424, 5.378, 22.721], [6.917, 7.716, 20.402], [10.422, 9.158, 24.109], [0.582, 3.358, 16.866], [7.376, 3.833, 18.467], [5.173, 2.607, 24.469], [10.415, 2.654, 22.516], [8.712, 5.18, 19.16], [5.173, 5.048, 24.532], [10.264, 8.11, 20.461], [10.414, 7.905, 22.528], [8.67, 7.862, 24.489], [9.855, 3.177, 15.456], [6.922, 2.652, 22.514], [5.124, 6.668, 20.839], [8.672, 1.242, 22.999], [6.885, 2.693, 20.207], [5.175, 6.49, 23.01], [6.924, 3.901, 24.102], [8.41, 8.977, 19.811], [5.098, 1.336, 20.802], [8.831, 1.444, 20.808], [5.106, 0.038, 19.002], [3.423, 9.157, 24.106], [6.925, 5.377, 22.719], [1.674, 10.304, 24.528], [10.401, 2.884, 20.471], [5.172, 10.304, 24.528], [1.67, 7.862, 24.481], [8.675, 5.05, 24.535], [1.424, 9.188, 18.056], [3.533, 2.723, 20.262], [6.923, 9.156, 24.108], [2.499, 9.35, 16.428], [1.673, 6.491, 23.011], [6.924, 0.124, 22.714], [3.421, 7.902, 22.525], [10.133, 5.056, 17.633], [5.486, 9.287, 17.497], [4.017, 2.192, 13.466], [2.193, 2.211, 16.38], [0.296, 7.498, 18.57], [7.887, 8.042, 16.67], [4.429, 0.833, 15.87], [9.714, 5.344, 13.838], [7.254, 3.208, 16.027], [4.651, 3.341, 16.338], [1.829, 3.717, 12.685], [4.982, 5.356, 17.986], [9.118, 0.352, 18.881], [3.105, 5.614, 13.829], [10.295, 9.964, 17.17], [5.835, 6.512, 14.151], [3.89, 7.106, 15.632], [0.936, 9.998, 14.493]]}, "structure_after_r2SCAN": {"cell_angstrom": [10.5, 10.5, 30.0], "elements": "O Si Si Si O O O Si O O O Si Si O Si O Si Si Si O Si O O Si O O O Si Si O O O O O Si O O Si O O Si O O O O Si O O Si O O O O Si O Si O O O Si Si O O Si O O O O O O O O O O O O O O O Hf O O O Hf O O O Hf O O Hf O Hf O O O O Hf O O O Hf O O Hf O O Hf Hf Hf O O O Hf O Hf O O O O O Hf Hf Hf Hf O O O Hf Hf O O Hf O O O Hf Hf Hf O Hf O O O O Ba O O Ba O Ba Ba O O Ba Tb O O Tb O Ba", "tags": "00111100000110111001000110100110001110100111110011010100111110001101111012212111111212121221211121122221122121122121221212122111122212221121222111111111111111111", "positions_angstrom": [[3.377, 3.662, 6.143], [4.443, 4.417, 7.127], [7.096, 6.496, 9.338], [3.524, 9.607, 12.01], [7.676, 7.095, 12.743], [3.11, 7.432, 18.323], [4.053, 10.207, 8.591], [3.452, 9.07, 7.588], [10.32, 10.194, 5.956], [0.429, 7.787, 7.24], [9.6, 4.135, 7.454], [2.467, 5.241, 12.305], [4.811, 10.097, 10.028], [0.727, 4.237, 5.499], [3.918, 2.322, 16.531], [3.98, 0.485, 11.155], [0.911, 7.824, 11.495], [1.226, 7.245, 8.588], [0.24, 4.218, 8.573], [1.235, 7.328, 14.649], [5.361, 7.169, 7.071], [0.87, 9.965, 8.411], [9.397, 2.346, 5.466], [8.349, 8.05, 11.675], [0.564, 1.316, 10.335], [4.699, 8.564, 6.684], [8.152, 1.689, 10.735], [9.644, 3.925, 5.867], [10.428, 0.563, 9.086], [9.955, 8.126, 12.16], [9.06, 10.216, 9.436], [4.219, 6.012, 7.004], [7.773, 5.666, 8.098], [6.551, 6.678, 6.079], [1.317, 2.298, 11.616], [3.859, 9.79, 13.552], [9.942, 3.797, 9.902], [0.819, 9.331, 6.911], [2.796, 4.465, 18.859], [2.749, 7.837, 8.426], [1.814, 3.294, 6.346], [8.146, 7.438, 10.155], [2.583, 2.775, 10.53], [1.883, 1.23, 12.668], [5.883, 4.571, 12.999], [6.367, 4.347, 11.5], [6.019, 4.172, 6.734], [0.948, 5.666, 8.684], [7.851, 0.133, 10.405], [6.35, 10.513, 9.798], [9.992, 1.498, 7.833], [2.026, 8.917, 11.918], [1.41, 1.772, 5.935], [3.826, 3.753, 10.216], [2.364, 9.515, 6.46], [7.235, 5.285, 6.589], [1.286, 6.305, 11.925], [3.492, 5.15, 11.042], [0.63, 7.858, 9.937], [9.099, 2.971, 11.041], [2.558, 6.536, 15.082], [4.112, 3.984, 8.651], [5.928, 7.349, 8.599], [10.37, 1.303, 6.251], [6.355, 5.545, 10.411], [10.227, 2.73, 12.152], [1.483, 3.366, 7.943], [7.888, 9.622, 11.685], [4.518, 8.737, 10.959], [7.972, 3.98, 11.639], [5.273, 3.246, 10.878], [8.346, 4.826, 5.472], [8.632, 4.216, 20.391], [3.569, 5.71, 22.397], [10.568, 0.459, 22.394], [0.34, 5.116, 19.74], [7.068, 8.237, 22.207], [1.825, 2.228, 20.54], [4.033, 2.006, 18.157], [3.7, 8.278, 20.073], [7.246, 5.895, 15.431], [10.461, 2.608, 18.178], [7.392, 6.899, 18.452], [10.569, 4.236, 23.783], [3.269, 9.976, 19.027], [8.817, 2.942, 24.154], [2.154, 5.463, 16.298], [1.818, 1.572, 22.676], [7.035, 1.404, 18.448], [5.318, 8.194, 24.162], [3.569, 4.234, 23.779], [0.577, 10.136, 19.527], [5.32, 1.572, 22.677], [5.572, 9.433, 20.072], [1.787, 7.364, 20.524], [6.235, 8.684, 14.722], [3.567, 2.983, 22.193], [4.597, 9.422, 15.56], [5.383, 4.119, 19.898], [1.822, 5.382, 24.213], [3.568, 0.456, 22.391], [8.819, 6.828, 22.694], [1.818, 2.942, 24.147], [8.855, 6.971, 20.567], [1.6, 6.031, 18.423], [8.819, 10.639, 24.21], [10.569, 5.712, 22.401], [7.049, 8.038, 20.081], [10.568, 9.492, 23.789], [0.741, 3.625, 16.592], [7.526, 4.121, 18.17], [5.319, 2.941, 24.149], [10.561, 2.987, 22.196], [8.844, 5.476, 18.864], [5.319, 5.381, 24.212], [10.373, 8.424, 20.158], [10.56, 8.239, 22.208], [8.816, 8.196, 24.169], [9.972, 3.399, 15.235], [7.067, 2.985, 22.194], [5.255, 6.989, 20.493], [8.818, 1.575, 22.679], [7.04, 2.992, 19.898], [5.321, 6.824, 22.69], [7.07, 4.234, 23.782], [8.535, 9.287, 19.478], [5.266, 1.641, 20.493], [8.967, 1.754, 20.482], [5.257, 0.341, 18.71], [3.569, 9.49, 23.786], [7.071, 5.71, 22.399], [1.82, 10.637, 24.208], [10.544, 3.178, 20.166], [5.318, 10.637, 24.208], [1.816, 8.196, 24.161], [8.82, 5.383, 24.214], [1.592, 9.428, 17.814], [3.684, 3.043, 19.99], [7.069, 9.49, 23.788], [2.634, 9.605, 16.181], [1.819, 6.825, 22.691], [7.07, 0.457, 22.394], [3.566, 8.235, 22.205], [10.281, 5.328, 17.35], [5.666, 9.466, 17.296], [4.078, 2.292, 13.37], [2.352, 2.452, 16.103], [0.382, 7.774, 18.295], [8.068, 8.248, 16.373], [4.624, 1.047, 15.749], [9.708, 5.499, 13.716], [7.338, 3.317, 15.805], [4.776, 3.6, 16.081], [1.819, 3.812, 12.612], [5.121, 5.646, 17.736], [9.258, 0.651, 18.536], [3.174, 5.744, 13.688], [10.441, 10.182, 16.867], [5.859, 6.617, 14.018], [3.978, 7.306, 15.437], [0.95, 10.093, 14.36]]}, "notes_on_the_results": {"known_limit": "Where our DFT code holds a lanthanide's 4f shell in the core, it uses pslibrary's PAW files with an added f projector. That projector was set by agreement with VASP, so a repeat in VASP isn't wholly independent. "}, "run_times": ["melt and quench of 2 cells with the learned potential PET-MAD, 64 runs (161 atoms): 2,252 to 5,806 s each on 4 vCPUs (AMD EPYC, Intel Xeon).", "r²SCAN relaxation in our DFT code, 127 runs (161 atoms): 147 to 1,047 s each on 16 vCPUs (AMD EPYC, Intel Xeon).", "HSE06 single point in our DFT code, 4 runs (161 atoms): 501 to 868 s each on 16 vCPUs (AMD EPYC, Intel Xeon)."]}